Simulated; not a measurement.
{"formula": "Tl3Tm2BiTe6", "space_group": "C2/m", "property": "refractive index and optical absorption", "method": {"name": "r²SCAN+rVV10 by independent particles, moved to HSE06's gap, without excitons, local fields, phonons or spin–orbit coupling", "program": "our DFT code", "known_error": "We have no test with 4f electrons held in the core, and in our tests on 54 other crystals with direct gaps over 1.2 eV, it missed the refractive index measured below the gap by 3% on average."}, "notes": ["Coordinates of k are in the reciprocal axes of the conventional cell.", "The remaining notes are on the crystal's structure and ground state.", "Tm is calculated as trivalent, with its 4f electrons held in the core, so their moment and levels are left out. Its PAW file is pslibrary's, regenerated with an added f projector that was set by agreement with VASP.", "Tm's empty 4f level may really lie below the conduction band, and narrow the gap.", "Without spin–orbit coupling, the gap in r²SCAN+rVV10 of a compound of Pb, Bi or Po can be far wider than the real one, as it is in PbTe and Bi₂Te₃."], "caution": "Some of these results are doubtful; see the notes after them.", "structure": {"cell": {"a": 7.649, "b": 13.253, "c": 8.412, "beta": 107.63}, "sites": [["Tl", "2a", 0, 0, 0], ["Tl", "4g", 0, 0.3354, 0], ["Tm", "4h", 0, 0.1672, 0.5], ["Bi", "2d", 0, 0.5, 0.5], ["Te", "4i", 0.2296, 0, 0.7149], ["Te", "8j", 0.2427, 0.3293, 0.7155]], "relaxed_in": "r²SCAN+rVV10", "starting_structure": "a calculated one from the Alexandria database"}, "values": {"refractive_index_at_long_wavelengths": 3.43, "electronic_permittivity": 11.8, "refractive_index_at_589_nm": 4.56, "refractive_index_at_589_nm_by_polarisation": {"along b": 4.37, "at 45° from c": 4.42, "at 27° from a": 4.88}, "birefringence_at_long_wavelengths": 0.098, "birefringence_at_589_nm": 0.509, "abbe_number": null, "onset_of_direct_absorption_at_1_per_μm_eV": 1.67, "onset_above_band_gap_eV": 0.94, "onset_of_direct_absorption_at_10_per_μm_eV": 2.21, "direct_absorption_at_589_nm_per_μm": 6.2, "efficiency_of_an_ideal_solar_cell_0.5_μm_thick_by_direct_absorption_percent": 10.3}, "ground_state": {"method": "r²SCAN+rVV10", "program": "our DFT code", "energy_above_hull_meV_per_atom": 5, "magnetic_order_without_4f_moments": "none"}, "notes_on_the_results": {"notes": ["Every transition is moved up by 0.20 eV, which makes the least direct gap 1.26 eV, as in HSE06. The band gap in HSE06 is 0.74 eV, and without phonons nothing is absorbed between the two.", "The transition across r²SCAN+rVV10's least direct gap, at the zone-boundary point k = (0, 0, 0.5), is forbidden or nearly so: its Kane energy 2|p|²/m is under 0.01 eV. The first transition at that point whose mean Kane energy is 1 eV or more lies 1.52 eV higher.", "Direct absorption that is under 1 per μm, but can still matter in a thick piece, begins at the least direct gap of 1.26 eV.", "Some polarisation reaches 1 per μm at 1.54 eV, and at 1.80 eV all of them do, a spread of 0.26 eV. The first polarisation lies at 47° from c and the last along a, 62° apart.", "Up to 8 eV, the mean ε₂, smoothed by 0.1 eV, has a peak of 21 at 3.0 eV.", "Light of 589 nm lies above the direct gap, so the index there is the real part of a complex one, which we haven't tested and which can change fast with the wavelength. The mean index rises by 0.5604 from 656 to 486 nm, for an Abbe number of 6.4, which doesn't count, since the crystal absorbs at or near those wavelengths.", "Sunlight (AM1.5G) offers 58.4 mA/cm² above the band gap of 0.74 eV, of which a film 500 nm thick on a mirror, with no reflection at its front, absorbs 25.6 by direct transitions. With only the radiative loss of a perfect absorber with that gap, a film's efficiency would be 10.3%. With so indirect a gap a real film also absorbs with a phonon's help, as silicon does, and could be far more efficient.", "With Tl and Bi, spin–orbit coupling could lower the edge by anything from almost nothing to about 1.2 eV, and no value from this spectrum is corrected for that. If p, d or f levels of Tl, Bi and Te form a band edge, spin–orbit coupling mixes them, which can brighten a weak or forbidden transition, though not one that parity forbids, and can shrink the spread between polarisations. The 4f electrons of Tm are held in the core, so every transition from or to them is missing, and the real crystal can absorb light below these onsets.", "Spin–orbit coupling, which is left out, may take much of so narrow a gap or invert it, which would make this spectrum's edge false.", "The onsets share the error of HSE06's gap. We have no test on a narrow gap among heavy atoms with 4f electrons in the core, and in our tests on 56 compounds of Tl, Pb or Bi, HSE06 without spin–orbit coupling missed the measured gap by 0.5 eV on average, and was usually too wide.", "The remaining notes are on the crystal's structure and ground state.", "A further run in VASP shows that spin–orbit coupling may open, close or invert a gap in the ground state."]}, "run_times": {"this_property": ["Our DFT code, HSE06 single point with band energies (12 atoms, 36 k-points, bands at 1 k-point): 2.8 min on 16 vCPUs (Intel Xeon).", "Our DFT code, r²SCAN+rVV10 single point with independent-particle optics (12 atoms, 100 k-points, 166 bands, k·p interpolation between the k-points): 71 s on 16 vCPUs (Intel Xeon).", "Our DFT code, r²SCAN+rVV10 single point with independent-particle optics (12 atoms, 100 k-points, 1 k-point for the optics, 31 empty bands): 11 s on 16 vCPUs (AMD EPYC).", "Together these used 67 vCPU-minutes."]}}